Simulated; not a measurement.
{"formula": "MoPd5Zn4", "space_group": "P4/mmm", "property": "magnetic moments under pressure", "method": {"name": "r²SCAN, from cells of slightly less and more volume with the shape and atoms relaxed, at 0 K", "program": "dft", "known_error": "In our tests of r²SCAN on three strongly magnetic metals, the net moment's fall with pressure was within 12% of the measured one in two of them, but three times too small in YFe₂, and in 29 crystals whose d ln m/d ln V was 1 or more, another meta-GGA found no magnetic order in half, and typically differed by a factor of two in the rest."}, "caution": "The crystal's structure or ground state is in some doubt; see the notes after the results.", "values": {"log_moment_slope_with_log_volume": 9.2, "hydrostatic_bulk_modulus_GPa": 174}, "structure": {"cell": {"a": 2.821, "c": 17.729}, "sites": [["Mo", "1a", 0, 0, 0], ["Pd", "1d", 0.5, 0.5, 0.5], ["Pd", "2h", 0.5, 0.5, 0.1097], ["Pd", "2h", 0.5, 0.5, 0.305], ["Zn", "2g", 0, 0, 0.2076], ["Zn", "2g", 0, 0, 0.4025]], "relaxed_in": "r²SCAN", "starting_structure": "a calculated one from the Alexandria database"}, "ground_state": {"method": "r²SCAN", "program": "dft", "energy_above_hull_meV_per_atom": 48, "magnetic_order": "antiferromagnetic"}, "notes_on_the_results": {"notes": ["With 2% less and more volume (steps of 0.02 in ln V), and the shape and atoms relaxed, in the same magnetic order, the pressure changes by +3.66 and −3.29 GPa, which is a bulk modulus of 174 GPa. Each 1% of volume changes a by 0.33% and c by 0.35%.", "The integral of the spin density's size, which is 0.08 μB per atom, changes by −19.11% when squeezed and by +17.69% when stretched, so d ln m/d ln V is 9.20.", "The remaining notes are on the crystal's structure and ground state.", "Only some starts reach its moments, and DFT often gives such a metal moments that the real one lacks, so this one's may not be real."]}, "run_times": {"this_property": ["r²SCAN relaxation in a fixed cell, 5 runs (20 atoms, 324 k-points, spin-polarised): from 29 s (1 step) to 56 s (3 steps) on 16 vCPUs, summing to 3.8 min."]}}